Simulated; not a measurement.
{"formula": "LiSrAmTeO6", "space_group": "Pc", "property": "band gap", "method": {"name": "HSE06, without phonons or spin–orbit coupling", "program": "our DFT code", "known_error": "We have no test on such magnets, and in our tests on four magnetic dioxides of actinides HSE06 missed the measured gap by 0.3 eV on average."}, "notes": ["The least direct gap is taken within one spin.", "With americium this gap may depend on the code: in our one test, of its diiodide, VASP's was 0.4 eV narrower than our DFT code's.", "HSE06's band edges were sought on its k-mesh, at points where the ground state's bands lie at or near their edges, and where its own levels pointed to a narrower gap. So a place that symmetry doesn't fix is usually taken from those bands, and is only rough.", "HSE06 with spin–orbit coupling isn't set up here for magnets.", "Spin–orbit coupling, which is left out, splits a partly filled f shell, and may change this gap markedly.", "Coordinates of k are in the reciprocal axes of the conventional cell.", "The remaining notes are on the crystal's structure and ground state.", "Nearly all the compounds of Am from which the hull is built are copies of like elements' compounds, so a missing competing phase is likelier than usual.", "A partly filled 5f shell has several states in r²SCAN, and a calculation can end in one that is up to 0.1 eV per atom above the lowest, with another gap and another ranking of the magnetic orders. In our tests against measurement, r²SCAN bound trivalent americium too weakly, by about 0.8 eV for each Am atom, and tetravalent by 0.4. So it can make americium divalent where it really isn't.", "The ground state's moments on americium are the spins alone, without the orbital moments that spin–orbit coupling brings. In trivalent americium, the usual kind, the orbital moment cancels the spin, so americium may really have no moment.", "r²SCAN puts the filled 5f levels of americium too high and the empty ones too low, so the real gap may be much wider than r²SCAN's, as it was by 1.5 to 2 eV in our tests of three dioxides.", "The ground state's two gaps alone don't show whether spin–orbit coupling has inverted the bands.", "r²SCAN can choose the wrong magnetic order, or give one to a crystal that really has none."], "structure": {"cell": {"a": 5.57, "b": 5.661, "c": 9.633, "beta": 125.04}, "sites": [["Li", "2a", 0, 0.2424, 0], ["Sr", "2a", 0.2446, 0.2176, 0.7507], ["Am", "2a", 0.7561, 0.2983, 0.2538], ["Te", "2a", 0.4996, 0.2455, 0.5], ["O", "2a", 0.1714, 0.0642, 0.4582], ["O", "2a", 0.2713, 0.4777, 0.9677], ["O", "2a", 0.3455, 0.23, 0.2619], ["O", "2a", 0.6827, 0.2737, 0.7394], ["O", "2a", 0.7196, 0.0413, 0.0424], ["O", "2a", 0.8047, 0.4422, 0.5251]], "relaxed_in": "r²SCAN", "starting_structure": "a guess, made by putting other elements into another crystal's structure, with its cell estimated from like compounds, by learned potentials and a fit to DFT's volumes"}, "values": {"band_gap_eV": 3.17, "gap_type": "indirect", "valence_top_at": "Γ", "conduction_bottom_at": "zone-boundary point k = (0, 0.5, 0)", "least_direct_gap_eV": 3.3, "least_direct_gap_at": "near k = (0, 0.33, 0)", "band_gap_with_spin_orbit_eV": null}, "ground_state": {"method": "r²SCAN", "program": "our DFT code", "energy_above_hull_meV_per_atom": 19, "band_gap_eV": 0.54, "band_gap_with_spin_orbit_eV": 0.37, "magnetic_order": "ferromagnetic"}, "notes_on_the_results": {"notes": ["Both edges belong to the majority spin."]}, "run_times": {"this_property": ["Our DFT code, HSE06 single point with band energies, 2 runs (20 atoms, 36 k-points, bands at 8 k-points, spin-polarised): 8.9 to 11 min each on 16 vCPUs (Intel Xeon).", "Our DFT code, PBEsol+U single point, 2 runs (20 atoms, 12 k-points, spin-polarised): 31 to 43 s each on 4 vCPUs (Intel Xeon).", "Our DFT code, PBEsol+U search for the lowest filling of the orbitals (20 atoms, 12 k-points, spin-polarised, light settings): 2.2 min on 4 vCPUs (Intel Xeon).", "Together these used 5.5 vCPU-hours."]}}